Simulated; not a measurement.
{"formula": "Bi2Fe4O9", "space_group": "Pbam", "property": "dielectric response", "method": {"name": "PBEsol+U (U = 3.5 eV on Fe) perturbation theory, at 0 K, in its magnetic order and averaged over that order's domains", "program": "dft", "known_error": "In our tests of PBEsol on magnetic insulators, nearly all with a U, the electronic permittivity was typically 17% above the measured one (17 crystals, whose mean errors ran from 5 to 40%), and the static one typically 15% off, mostly too high, and at worst by about 43% (19, many measured at room temperature)."}, "notes": ["The indices and the reflectance, at normal incidence, hold well below the gap and above the vibrations, and the polarisability is by Clausius and Mossotti's relation. A single permittivity is a mean over directions, and the single index and the reflectance follow from the mean electronic permittivity. The principal indices are listed lowest first, and the birefringence is their spread.", "Tensors have x along a and y in the plane of a and b, and a Born tensor is that of the atom at its site's listed position, with a row for each direction of the field. An element's sites are numbered in the structure's order.", "The listed frequencies are harmonic, at Γ and transverse, with each degenerate set given once. Stability away from Γ wasn't calculated.", "The values leave out spin–orbit coupling.", "The remaining notes are on the crystal's structure and ground state.", "A non-collinear magnetic order, of which none was calculated, may be lower.", "In our tests on oxides, the gap in r²SCAN with a U missed measured ones by 0.5 eV on average, and was about as often too wide as too narrow.", "r²SCAN+U can choose the wrong magnetic order, or give one to a crystal that really has none."], "caution": "The crystal's structure or ground state is in some doubt; see the notes after the results.", "structure": {"cell": {"a": 8.034, "b": 8.462, "c": 6.036}, "sites": [["Bi", "4g", 0.1795, 0.3245, 0], ["Fe", "4e", 0, 0, 0.2592], ["Fe", "4h", 0.1474, 0.6638, 0.5], ["O", "2d", 0, 0.5, 0.5], ["O", "4g", 0.1504, 0.0692, 0], ["O", "4h", 0.1339, 0.0932, 0.5], ["O", "8i", 0.1304, 0.7939, 0.2415]], "relaxed_in": "r²SCAN+U (U = 2.5 eV on Fe)", "starting_structure": "a measured one from the Crystallography Open Database"}, "values": {"static_permittivity": 19.5, "electronic_permittivity": 6.42, "ionic_permittivity": 13.0, "refractive_index": 2.53, "principal_refractive_indices": [2.465, 2.554, 2.58], "birefringence": 0.115, "reflectance_below_the_gap": 0.188, "electronic_polarisability_Å3_per_formula_unit": 31.3, "static_permittivity_tensor": [[17.1, 0, 0], [0, 22.4, 0], [0, 0, 18.9]], "electronic_permittivity_tensor": [[6.66, 0, 0], [0, 6.52, 0], [0, 0, 6.08]], "born_charges_e": [{"site": "Bi", "mean": 4.02, "tensor": [[4.06, 1.35, 0], [1.1, 4.61, 0], [0, 0, 3.39]]}, {"site": "Fe1", "mean": 3.89, "tensor": [[3.46, -0.21, 0], [-0.49, 3.67, 0], [0, 0, 4.53]]}, {"site": "Fe2", "mean": 3.27, "tensor": [[3.44, 0.15, 0], [0, 3.23, 0], [0, 0, 3.15]]}, {"site": "O1", "mean": -2.19, "tensor": [[-2.59, -1.73, 0], [-1.11, -2.63, 0], [0, 0, -1.35]]}, {"site": "O2", "mean": -2.81, "tensor": [[-2.11, -0.56, 0], [0.33, -3.94, 0], [0, 0, -2.38]]}, {"site": "O3", "mean": -2.39, "tensor": [[-3.13, -0.89, 0], [-0.48, -1.42, 0], [0, 0, -2.6]]}, {"site": "O4", "mean": -2.44, "tensor": [[-2.21, 0.25, 0.46], [0.61, -2.42, 0.75], [0.68, 0.61, -2.71]]}], "infrared_active_frequencies_cm-1": [61, 86, 104, 106, 112, 115, 124, 137, 146, 174, 181, 198, 216, 233, 269, 284, 288, 293, 319, 320, 333, 338, 347, 378, 407, 464, 501, 507, 511, 558, 595, 618, 627, 628, 807, 811], "permittivity_that_each_adds": [1.07, 0.24, 0.08, 0.65, 0.44, 0.54, 0.93, 0.45, 0.0, 0.0, 0.47, 0.08, 0.45, 0.15, 0.58, 0.24, 0.1, 0.2, 0.4, 1.88, 0.38, 0.82, 0.0, 1.35, 0.15, 0.31, 0.02, 0.02, 0.01, 0.4, 0.14, 0.34, 0.03, 0.01, 0.05, 0.04], "other_optical_frequencies_cm-1": [26, 56, 59, 77, 87, 88, 111, 116, 119, 128, 151, 159, 162, 175, 190, 195, 198, 201, 209, 215, 259, 268, 285, 294, 295, 307, 307, 321, 325, 326, 348, 357, 359, 363, 373, 410, 411, 416, 432, 451, 493, 512, 519, 519, 547, 553, 565, 628, 648, 709, 723], "highest_polar_longitudinal_frequency_cm-1": 822}, "measured": ["Measured: highest zone-centre phonon 812 cm⁻¹ (FTIR powder absorption).", "Measured: static permittivity 10 (made by combustion synthesis).", "Measured: static permittivity 10 (combustion-synthesised material)."], "ground_state": {"method": "r²SCAN+U", "program": "dft", "energy_above_hull_meV_per_atom": 0, "magnetic_order": "antiferromagnetic"}, "notes_on_the_results": {"notes": ["Perturbation theory here doesn't take r²SCAN+U with spin, so the crystal was relaxed again in PBEsol+U, with a U of 3.5 eV on Fe. These results are for that crystal, and the structure that is given is the one from which it began. The new cell is 0.9% smaller, and its gap on the k-mesh is 1.92 eV.", "Of the 13.0 that the ions add to the mean permittivity, 1.88 comes from the vibration at 320 cm⁻¹ (kinetic energy 79% O and 20% Fe), 1.35 from that at 378 cm⁻¹ (92% O) and 1.07 from that at 61 cm⁻¹ (74% Bi, 15% O and 12% Fe). The polar vibrations' mean frequency, weighted by what each adds and taken over inverse squares, is 143 cm⁻¹.", "The lowest optical vibration's kinetic energy is 57% Bi, 33% O and 10% Fe, and the highest one's 91% O.", "The structure's symmetry forbids piezoelectricity.", "The remaining notes are on the crystal's structure and ground state.", "In its magnetic order, a distortion shifts atoms by up to 0.01 Å, which is averaged out in the structure that is given."]}, "run_times": {"this_property": ["PBEsol+U single point, 2 runs (60 atoms, spin-polarised): 81 s (16 k-points) and 2.3 min (54 k-points) on 16 vCPUs.", "PBEsol+U relaxation (60 atoms, 16 k-points, spin-polarised, 7 steps): 6.3 min on 16 vCPUs (AMD EPYC).", "PBEsol+U single point with band energies, 2 runs (60 atoms, 54 k-points, spin-polarised): 5.8 min (bands at 26 k-points) and 9.1 min (bands at 40 k-points) on 16 vCPUs (AMD EPYC).", "PBEsol+U DFPT Γ-point phonons, permittivity and Born charges with their ground state (60 atoms, 24 k-points, 96-point k-mesh for the field's response in a reduced basis, spin-polarised): 7.8 h on 32 vCPUs (Intel Xeon).", "Together these used 256 vCPU-hours."]}}